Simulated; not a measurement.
{"material": "ZnSe₀.₃₇₅Te₀.₆₂₅/Ge₀.₈₇₅Sn₀.₁₂₅ on InP(110)", "family": "junctions between semiconductors of different families", "design": {"substrate": "InP", "face": "110", "first": "ZnSe0.375Te0.625", "second": "Ge0.875Sn0.125"}, "method": "VASP, version 6.6.1. Each layer is strained to the substrate's lattice and relaxed in r²SCAN+rVV10, an alloy as one quasirandom cell of 32 atoms. Its band edges are HSE06's, plus the shift that spin–orbit coupling gives the valence edge at Γ in r²SCAN. An alloy's conduction edge is the centre of its lowest valley, by our own unfolding of the cell's states. A cubic alloy's valence edge comes from the centre of its cell's three top levels, which our own code splits again by the standard three-band formula, with the parent crystals' calculated splitting under that strain and the cell's own strength of spin–orbit coupling. A superlattice of the two, of 24 to 128 atoms and relaxed in r²SCAN, lines them up by the electrostatic potential at its inner atoms. Our own optimiser moves the atoms, and a step whose electrons don't converge is discarded and repeated with another algorithm.", "check_against_measurements": {"summary": "Against 14 measured junctions between families, the barrier for holes missed by 0.38 eV on average and by up to 0.75. Ten have germanium or its tin alloy as one side, six of them from one laboratory, and all ten steps came out too large in size. Only two join a III–V to a II–VI, and both came out about 0.2 eV too small. The other two, with silicon and copper chloride, came out 0.6 eV too small, and silicon-rich layers were left out of these rules after that was seen. Ten were measured on (001), where the offset depends on the interface's make-up, and all were calculated on (110). Barriers for electrons missed by 0.34 on average, their changes were no better than predicting none, and the gaps weren't scored.", "properties": {"barrier for holes": {"bar": "missed, with values 0.38 eV off on average against a bar of 0.34, though its error in a change is 0.17 where predicting no change has 0.49", "least_change_taken_as_resolved": "0.65 eV"}}, "failed": {"barrier for electrons": "an error in a change of 0.34 eV, against a bar of 0.17 and 0.33 for predicting no change"}}, "no_result": "In HSE06 the s-like conduction state of Ge₀.₈₇₅Sn₀.₁₂₅ lies below the top of its valence band, even without spin–orbit coupling, so it has no ordinary band edges.", "run_times": ["r²SCAN+rVV10 relaxation of a strained layer in VASP, 2 runs (32 atoms): 2,106 to 3,195 s each on 16 vCPUs (AMD EPYC, Intel Xeon).", "r²SCAN and HSE06 levels of a strained layer in VASP, 2 runs (32 atoms): 2,800 to 5,863 s each on 16 vCPUs (AMD EPYC).", "r²SCAN levels of a strained layer, without and with spin–orbit coupling, in VASP, 2 runs (32 atoms): 1,024 to 1,452 s each on 16 vCPUs (AMD EPYC).", "r²SCAN relaxation of the superlattice in VASP (128 atoms): 3,428 s on 60 vCPUs (Intel Xeon)."]}